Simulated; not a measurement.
{"title": "On InF₃(01-12), one In atom takes 1 py", "sort": "ligand addition", "process": "A model of a step in thermal atomic layer etching. Materials and reagents are varied systematically, so this pair needn't be a known or workable etch.", "surface": "InF₃(01-12). The reacting atom is one of the top In atoms, chosen for its low coordination. It starts with 6 F as neighbours, of which no F is terminal.", "notation": "Each energy is that of its equation's right side less the left, so it's negative where energy is released. What isn't in square brackets is a gas. py is pyridine.", "series": [{"series": "On fluorides and fluorinated surfaces, a metal atom takes 1 py", "what_changes": "the surface", "here": "InF₃(01-12)"}, {"series": "On InF₃(01-12), one In atom takes 1 of a neutral base", "what_changes": "the ligand", "here": "py"}, {"series": "On InF₃(01-12), one In atom takes one py after another", "what_changes": "their number", "here": 1}], "method": {"slab": "The slab was cut from the crystal, at r²SCAN+rVV10's lattice, as a stoichiometric and nonpolar one whose ending the learned potential PET-MAD chose. Both its sides were relaxed in r²SCAN+rVV10 before its lowest atoms were held. As it relaxed, the face rebuilt itself, so that its top octahedra share edges in pairs, and none has a terminal F. For this record DFT relaxed all but the 24 held atoms of the slab's 96 (In₂₄F₇₂), in a periodic cell of 11.46 by 11.74 Å at 61° (1.17 nm²) that is 30 Å high.", "dft": "Plane-wave PAW DFT in our DFT code, with a cutoff of 570 eV (around which the plane waves fade out), the Γ point alone, Gaussian smearing of 0.02 eV and a dipole correction. Each gas is one molecule in a box, at the same cutoff. Structures were converged on r²SCAN+rVV10's own forces, to 0.03 eV/Å unless a doubt says otherwise, by our optimiser, in which a learned potential only chooses the next point. Each energy is then a single point with a search for lower electronic states, magnetic ones included. The values in HSE06-D3(BJ), rev-vdW-DF2, RPBE and ωB97M-V are such single points on r²SCAN+rVV10's structures, and not those methods' own minima or saddles. RPBE has no dispersion term, so can put a state that dispersion binds, as it does a large adsorbed molecule, far too high.", "search": "Each changed surface was searched with the potential PET-MAD-S 1.6, learned from r²SCAN without spin, with D3(BJ) added, in 192 to 480 relaxations from random starts, short hot dynamics, ligands placed anew and hops of anions. Only forms in which every ligand is whole and bonded to the reacting atom, and no other metal atom has moved by over 1.6 Å, were counted. Those counts include a deeper search, from new starts and with more moves of anions, for the surface without its In atom and 3 F. The vacancy was also searched without the limit on moves, which found nothing over 0.1 eV below the given form. More starts were then made from these states' forms and their relatives' (with other ligands, or more or fewer, on this slab or a like one), and most were first relaxed and ranked with a second learned potential. Such a start led DFT to the given form of [the surface without its In atom and 3 F]. This record's counts and times leave out that ranking, and the starts that weren't kept. Molecules' shapes and spins were searched with the learned potential OrbMol-v2. DFT relaxed the lowest one or few of each, and its own lowest is given. A lower form may exist.", "crystal": "The bulk crystal is InF₃ in the space group R-3c, relaxed in r²SCAN+rVV10, with a 5×5×5 mesh of k-points."}, "known_errors": ["This sort of step hasn't been checked against measurements on surfaces.", "A search with twice the effort and another seed led DFT to a form of one of the changed surfaces over 0.1 eV lower in 11 of 46 repeated cases (by up to 1.33 eV). Those repeats were made without any deeper search. On halides, slabs with 1.5 to 2.1 times the atoms changed 12 cases' energies by 0.076 eV on average (2.1% of their mean size), and by at most 0.22. VASP, on the same structures and where it found the same total moments, changed 26 cases' energies by 0.035 eV on average (1.3% of their mean size), and by at most 0.18. A finer k-mesh changed 24 cases' energies by 0.007 eV on average (0.2% of their mean size), and by at most 0.08.", "With two or more ligands on the atom, one search alone can miss a far lower form. ", "Molecules and crystals passed our check of the changes between like cases, against measured or tabulated enthalpies, which include the vibrations that these energies lack. r²SCAN+rVV10's mean errors, with their shares of the enthalpies' mean size, were 0.17 eV (5%) for 19 sublimations of halides, 0.10 eV (9%) for 13 gaseous dimers and adducts, 0.31 eV (33%) for 9 gas reactions that each exchange two to four F for Cl (half of it from InF₃ alone) and 0.33 eV (35%) for 4 reactions that form gaseous acetylacetonates. In the first two groups its values mostly lie above the enthalpies. On r²SCAN+rVV10's structures the four shares were 4, 8, 50 and 52% in HSE06-D3(BJ); 11, 10, 39 and 46% in rev-vdW-DF2; 43, 42, 41 and 53% in RPBE; 4, 5, 35 and 24% in ωB97M-V.", "Energies are electronic ones, extrapolated to no smearing, with no zero-point, thermal or entropy terms and no spin–orbit coupling. They hold for this slab and coverage, and the slab's size wasn't varied for this case.", "These are differences between minima. No barrier was calculated, nor any decomposition of the ligands, and each gas is the one written molecule, though some would condense or form larger ones."], "values": [{"quantity": "energy to take up the last ligand", "definition": "[the starting surface] + pyridine → [the surface with 1 py on its In atom]", "eV": {"r²SCAN+rVV10": -1.24, "HSE06-D3(BJ)": -1.13, "rev-vdW-DF2": -1.12, "RPBE": -0.33, "ωB97M-V": -1.2}, "agreement": "The 4 methods with dispersion agree on the sign, and span 0.12 eV, or 10% of r²SCAN+rVV10's value. RPBE, without dispersion, has the same sign as r²SCAN+rVV10."}, {"quantity": "energy for the atom to leave with its ligands", "definition": "[the surface with 1 py on its In atom] → [the surface without its In atom and 3 F] + InF₃(py)", "eV": {"r²SCAN+rVV10": 4.42, "HSE06-D3(BJ)": 3.93, "rev-vdW-DF2": 3.44, "RPBE": 1.62, "ωB97M-V": 4.23}, "agreement": "The 4 methods with dispersion agree on the sign, and span 0.98 eV, or 22% of r²SCAN+rVV10's value. RPBE, without dispersion, has the same sign as r²SCAN+rVV10."}, {"quantity": "energy for the atom to leave as its plain halide", "definition": "[the starting surface] → [the surface without its In atom and 3 F] + InF₃", "eV": {"r²SCAN+rVV10": 4.86, "HSE06-D3(BJ)": 4.41, "rev-vdW-DF2": 3.85, "RPBE": 2.49, "ωB97M-V": 4.68}, "agreement": "The 4 methods with dispersion agree on the sign, and span 1.01 eV, or 21% of r²SCAN+rVV10's value. RPBE, without dispersion, has the same sign as r²SCAN+rVV10."}, {"quantity": "energy of the whole removal from this site", "definition": "[the starting surface] + pyridine → [the surface without its In atom and 3 F] + InF₃(py)", "eV": {"r²SCAN+rVV10": 3.17, "HSE06-D3(BJ)": 2.8, "rev-vdW-DF2": 2.32, "RPBE": 1.29, "ωB97M-V": 3.03}, "agreement": "The 4 methods with dispersion agree on the sign, and span 0.85 eV, or 27% of r²SCAN+rVV10's value. RPBE, without dispersion, has the same sign as r²SCAN+rVV10."}, {"quantity": "energy of the whole removal from the bulk crystal", "definition": "[one In atom's share of the bulk crystal] + pyridine → InF₃(py)", "eV": {"r²SCAN+rVV10": 1.98, "HSE06-D3(BJ)": 1.72, "rev-vdW-DF2": 1.41, "RPBE": 0.74, "ωB97M-V": 1.86}, "agreement": "The 4 methods with dispersion agree on the sign, and span 0.57 eV, or 29% of r²SCAN+rVV10's value. RPBE, without dispersion, has the same sign as r²SCAN+rVV10."}], "states": {"about": "All of these are r²SCAN+rVV10's, unless a key names another method. An atom's number is its place in the cell, and a bonded neighbour is any atom within about 1.3 times the sum of the covalent radii. A slab's gap and edges are those of the whole thin slab at its k-points, surface states and underside included, so they aren't the material's own. Where a molecule has no bound empty level, its LUMO is a state of its box. The dipole is the whole cell's, and is positive where its positive end is on top. Numbers differ from state to state. Positions are those of the reacting atom, its ligands and their bonded neighbours, or of the atoms around a vacancy, with the vacuum along +z.", "each": [{"state": "the starting surface", "formula": "In₂₄F₇₂", "bonded_neighbours_Å": {"In22": "F41 2.08, F42 2.08, F74 2.09, F86 2.09, F88 2.10, F91 2.13"}, "bonds_that_tie_it_to_the_surface_Å": {"In22": [2.08, 2.08, 2.09, 2.09, 2.1, 2.13]}, "bader_charges_e": {"In22": 2.23}, "gap_eV": {"r²SCAN+rVV10": 4.75, "HSE06-D3(BJ)": 6.19}, "band_edges_from_the_vacuum_eV": {"r²SCAN+rVV10": {"highest_filled": -9.62, "lowest_empty": -4.87}, "HSE06-D3(BJ)": {"highest_filled": -10.73, "lowest_empty": -4.55}}, "dipole_e_Å": -0.01, "positions_Å": "In22 2.01 -0.08 14.93; F41 0.46 1.10 15.64; F42 1.37 0.62 13.08; F74 3.32 1.38 15.64; F86 3.42 -1.03 13.72; F88 0.45 -1.48 14.90; F91 3.22 -1.28 16.20"}, {"state": "the surface with 1 py on its In atom", "formula": "In₂₄C₅H₅NF₇₂", "other_starts_relaxed_by_dft_lie_higher_by_eV": [0.01, 0.11, 0.23], "bonded_neighbours_Å": {"In22": "F86 2.09, F74 2.11, F88 2.13, F41 2.14, F42 2.15, F91 2.34, N97 2.26"}, "bonds_that_tie_it_to_the_surface_Å": {"In22": [2.09, 2.11, 2.13, 2.14, 2.15, 2.34]}, "ligands'_bonds_to_metal_atoms_Å": ["py: N97–In22 2.26"], "rise_from_its_starting_place_Å": 0.18, "bader_charges_e": {"In22": 2.19, "N97": -1.31, "sum over the ligands": 0.17}, "gap_eV": {"r²SCAN+rVV10": 3.59, "HSE06-D3(BJ)": 4.33}, "band_edges_from_the_vacuum_eV": {"r²SCAN+rVV10": {"highest_filled": -7.09, "lowest_empty": -3.51}, "HSE06-D3(BJ)": {"highest_filled": -7.51, "lowest_empty": -3.18}}, "dipole_e_Å": 0.87, "positions_Å": "In22 2.00 -0.18 15.11; F41 0.29 1.08 15.41; F42 1.49 0.55 13.15; F74 3.29 1.39 15.67; F86 3.30 -1.17 13.80; F88 0.45 -1.60 14.76; F91 3.68 -1.32 16.26; N97 1.36 -0.46 17.26; C98 1.17 -1.70 17.72; C99 0.62 -1.94 18.97; C100 0.28 -0.85 19.77; C101 0.51 0.43 19.30; C102 1.05 0.59 18.03; H103 1.46 -2.51 17.06; H104 0.46 -2.96 19.30; H105 -0.16 -1.01 20.75; H106 0.27 1.30 19.89; H107 1.22 1.57 17.60"}, {"state": "pyridine", "formula": "C₅H₅N", "bader_charges_e": {"N1": -1.24}}, {"state": "the surface without its In atom and 3 F", "formula": "In₂₃F₆₉", "other_starts_relaxed_by_dft_lie_higher_by_eV": [0.22, 0.49, 0.71, 0.75], "bonded_neighbours_Å": {"F41": "In21 2.05, In8 2.10", "In21": "F40 1.93, F34 2.05, F41 2.05, F81 2.09, F69 2.09", "F40": "In21 1.93", "F84": "In9 2.07, In23 2.17", "F72": "In20 2.10, In17 2.14", "In23": "F59 2.07, F75 2.09, F68 2.10, F87 2.10, F74 2.15, F84 2.17", "F87": "In23 2.10, In9 2.14", "In9": "F84 2.07, F77 2.09, F82 2.10, F88 2.10, F43 2.10, F87 2.14"}, "gap_eV": {"r²SCAN+rVV10": 3.93, "HSE06-D3(BJ)": 5.39}, "dipole_e_Å": -0.36, "positions_Å": "In9 -5.19 -0.58 14.92; In21 -0.12 1.24 14.42; In23 -7.16 -3.26 14.96; F40 -0.06 1.31 16.34; F41 1.30 0.51 13.12; F72 3.00 3.24 15.85; F84 -6.94 -1.30 14.07; F87 -6.02 -2.05 16.24"}, {"state": "InF₃(py)", "formula": "InC₅H₅NF₃", "bonded_neighbours_Å": {"In1": "F2 1.95, F4 1.96, F3 1.96, N5 2.23"}, "bader_charges_e": {"In1": 2.03, "F2": -0.73, "F3": -0.74, "F4": -0.73, "N5": -1.35}, "homo_lumo_gap_eV": {"r²SCAN+rVV10": 4.96, "HSE06-D3(BJ)": 5.77}, "positions_Å": "In1 7.47 10.52 7.70; F2 6.71 11.24 9.34; F3 8.46 11.81 6.62; F4 6.47 9.03 6.91; N5 9.25 9.31 8.26; C6 10.46 9.89 8.29; C7 11.60 9.16 8.61; C8 11.47 7.81 8.90; C9 10.21 7.22 8.86; C10 9.12 8.01 8.53; H11 10.50 10.94 8.03; H12 12.56 9.65 8.62; H13 12.34 7.22 9.15; H14 10.08 6.17 9.07; H15 8.12 7.60 8.46"}, {"state": "InF₃", "formula": "InF₃", "bonded_neighbours_Å": {"In1": "F4 1.92, F3 1.92, F2 1.92"}, "bader_charges_e": {"In1": 2.05, "F4": -0.68}}]}, "run_times": ["r²SCAN+rVV10 relaxation in our DFT code, with the learned potential PET-MAD choosing the steps, 15 runs (92 to 107 atoms): 27 to 183 s each on 16 vCPUs (AMD EPYC, AMD EPYC 9755, Intel Xeon).", "r²SCAN+rVV10 single point in our DFT code, with a search for lower electronic states, 15 runs (92 to 107 atoms): 34 to 174 s each on 16 vCPUs (AMD EPYC, AMD EPYC 9755, Intel Xeon).", "search for low forms with the learned potential PET-MAD and D3(BJ), 5 runs (92 to 107 atoms): 1,902 to 2,732 s each on 16 vCPUs (AMD EPYC).", "search for low forms with the learned potential PET-MAD and D3(BJ) (96 atoms): 1,426 s on 32 vCPUs (AMD EPYC).", "rev-vdW-DF2 single point in our DFT code, with a search for lower electronic states, 4 runs (92 to 107 atoms): 29 to 76 s each on 16 vCPUs (AMD EPYC, AMD EPYC 9755).", "RPBE single point in our DFT code, with a search for lower electronic states, 4 runs (92 to 107 atoms): 19 to 54 s each on 16 vCPUs (AMD EPYC, AMD EPYC 9755).", "HSE06-D3(BJ) single point in our DFT code, with a search for lower electronic states, 2 runs (92 to 96 atoms): 15 s each on one H200.", "ωB97M-V single point in our DFT code, with a search for lower electronic states, 2 runs (92 to 96 atoms): 20 to 52 s each on one H200.", "HSE06-D3(BJ) single point in our DFT code, with a search for lower electronic states (107 atoms): 453 s on 16 vCPUs (Intel Xeon).", "ωB97M-V single point in our DFT code, with a search for lower electronic states (107 atoms): 1,583 s on 16 vCPUs (Intel Xeon).", "search for a molecule's low forms with the learned potential OrbMol-v2, 3 runs (4 to 15 atoms): 20 to 45 s each on 8 vCPUs (AMD EPYC, Intel Xeon).", "r²SCAN+rVV10 relaxation of a molecule in our DFT code, with the learned potential OrbMol-v2 choosing the steps, 3 runs (4 to 15 atoms): 20 to 208 s each on 16 vCPUs (AMD EPYC).", "r²SCAN+rVV10 single point of a molecule in our DFT code, with a search for lower electronic states, 2 runs (4 to 11 atoms): 34 to 74 s each on 8 vCPUs (AMD EPYC).", "rev-vdW-DF2 single point of a molecule in our DFT code, with a search for lower electronic states, 2 runs (4 to 11 atoms): 21 to 30 s each on 8 vCPUs (AMD EPYC).", "RPBE single point of a molecule in our DFT code, with a search for lower electronic states, 2 runs (4 to 11 atoms): 11 to 16 s each on 8 vCPUs (AMD EPYC).", "HSE06-D3(BJ) single point of a molecule in our DFT code, with a search for lower electronic states, 2 runs (4 to 11 atoms): 23 to 37 s each on 8 vCPUs (AMD EPYC).", "ωB97M-V single point of a molecule in our DFT code, with a search for lower electronic states, 2 runs (4 to 11 atoms): 58 to 92 s each on 8 vCPUs (AMD EPYC).", "HSE06-D3(BJ) single point in our DFT code, with a search for lower electronic states (92 atoms): 12 s on one H100.", "ωB97M-V single point in our DFT code, with a search for lower electronic states (92 atoms): 25 s on one H100.", "r²SCAN+rVV10 single point of a molecule in our DFT code, with a search for lower electronic states (15 atoms): 179 s on 16 vCPUs (Intel Xeon).", "rev-vdW-DF2 single point of a molecule in our DFT code, with a search for lower electronic states (15 atoms): 41 s on 16 vCPUs (Intel Xeon).", "RPBE single point of a molecule in our DFT code, with a search for lower electronic states (15 atoms): 22 s on 16 vCPUs (Intel Xeon).", "HSE06-D3(BJ) single point of a molecule in our DFT code, with a search for lower electronic states (15 atoms): 66 s on 16 vCPUs (Intel Xeon).", "ωB97M-V single point of a molecule in our DFT code, with a search for lower electronic states (15 atoms): 134 s on 16 vCPUs (AMD EPYC).", "r²SCAN+rVV10 single point of the bulk crystal in our DFT code, with a search for lower electronic states (8 atoms): 4 s on 16 vCPUs (AMD EPYC).", "rev-vdW-DF2 single point of the bulk crystal in our DFT code, with a search for lower electronic states (8 atoms): 5 s on 16 vCPUs (AMD EPYC).", "RPBE single point of the bulk crystal in our DFT code, with a search for lower electronic states (8 atoms): 4 s on 16 vCPUs (AMD EPYC).", "HSE06-D3(BJ) single point of the bulk crystal in our DFT code, with a search for lower electronic states (8 atoms): 83 s on 16 vCPUs (AMD EPYC).", "ωB97M-V single point of the bulk crystal in our DFT code, with a search for lower electronic states (8 atoms): 22 s on one H200."]}